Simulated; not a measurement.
{"title": "First ligand exchange, on Ge(100)-(2×1), with one OH and one H on each dimer, and every OH on the same side of the row: InMe₃ binds at O–H and loses Me as CH₄", "sort": "first ligand exchange", "process": "Steps of this sort occur in a precursor's half-cycle of atomic layer deposition. These molecules and this surface are one of many combinations that were calculated for comparison, and need not be a working process.", "equation": "O–H* + InMe₃ → O–InMe₂* + CH₄", "notation": "A star marks what is bound to the surface. Me is methyl.", "surface": "Ge(100)-(2×1), with one OH and one H on each dimer, and every OH on the same side of the row", "molecules": ["InMe₃, trimethylindium (TMIn)", "CH₄, methane"], "series": [{"series": "on several surfaces: InMe₃ binds at X–H and loses Me as CH₄", "what_changes": "the surface", "here": "Ge(100)-(2×1), with one OH and one H on each dimer, and every OH on the same side of the row"}, {"series": "on Ge(100)-(2×1), with one OH and one H on each dimer, and every OH on the same side of the row: MMe₃ binds at O–H and loses Me as CH₄", "what_changes": "the central atom M", "here": "In"}], "method": {"slab": "The slab was cut from the bulk crystal, with 7 atomic layers and an H-capped back. The lowest 2 layers and their H are held. The best arrangements from annealing with the learned potential PET-MAD-S were at most 0.01 eV lower in DFT. The cell has r²SCAN+rVV10's own lattice constants. For this record DFT relaxed all but the 32 held atoms of the slab's 84 (Ge₅₆H₂₄O₄), in a periodic cell of 11.31 by 11.31 Å at 90° (1.28 nm²) that is 27.5 Å high.", "dft": "Plane-wave PAW DFT in our DFT code, with a cutoff of 540 eV (around which the plane waves fade out), a 2×2 mesh of k-points shifted from Γ by 0.5 and 0.5 of a step, Gaussian smearing of 0.01 eV and a dipole correction. Each gas is one molecule in a box, at the same cutoff. Structures were converged on r²SCAN+rVV10's own forces, to 0.03 eV/Å unless a doubt says otherwise, by our optimiser, in which a learned potential only chooses the next point. Each energy is then a single point with a search for lower electronic states, magnetic ones included. The values in HSE06-D3(BJ), rev-vdW-DF2, RPBE and ωB97M-V are such single points on r²SCAN+rVV10's structures, and not those methods' own minima or saddles. RPBE has no dispersion term, so can put a state that dispersion binds, as it does a large adsorbed molecule, far too high.", "search": "Paths were searched with the potential PET-MAD (PET-MAD-S 1.6, learned from r²SCAN without spin), with D3(BJ) added. From 6 choices of reacting atoms it relaxed 224 poses with the bonds half made, tried to climb from 32 of them to saddles, and drove the bonds from 20 other starts, and found 51 paths, repeats included. The choices were of these sorts: at an OH bonded to one Ge, with that group's own hydrogen; at an OH bonded to one Ge, with that group's own hydrogen, from a start that also touches an OH bonded to one Ge. A second learned potential made 178 further searches for saddles and relaxed 200 poses of the adsorbed gas. The path that is given began as the second potential's proposal. 9 of the lowest paths were then tried in DFT. The record gives one that runs downhill from the gas if there is one, and otherwise the lowest, preferring those without side reactions. Each saddle has a negative curvature in DFT, and was followed down on both sides. A lower path, or another reaction altogether, may exist. Any barrier between the gas and the path's start wasn't searched for in DFT.", "zero_point_terms": "They are harmonic, from the vibrations of 19 atoms at and around the reacting bonds, with all the others held. Each is for r²SCAN+rVV10's own states, and needn't suit a method whose value is between others.", "warnings": "The optimiser's points go through the program's interface for dynamics, which can warn of a trajectory's energy whenever the search jumps to an unrelated structure. A real change of electronic state at a given structure shows against its single point, and is then listed as a doubt."}, "known_errors": ["This sort of step missed our check against measurements. Against 4 measured apparent activation energies, of silanes with silica's OH and of water with Al–CH₃, with zero-point terms added, r²SCAN+rVV10 was off by 0.27 eV on average (31% of their mean size), and too low in 2. On the same structures the error was 0.26 eV (30%) in HSE06-D3(BJ), 0.28 eV (33%) in rev-vdW-DF2, 0.48 eV (56%) in RPBE. Of 5 differences over 0.3 eV between those cases, r²SCAN+rVV10 had the right sign in 3, and was off by 0.45 eV (55%) on average. One reference was measured in supercritical CO₂, and one is our slope through two measured rates. No barrier of a metal precursor, or on a nitride, was checked. As a rough test of energies, one molecule's ligand exchanges in r²SCAN+rVV10 released this share of a whole cycle's measured heat, which includes the film's condensation: 72% for Al₂O₃.", "In 97 random steps of this kind, searched with one potential, a second search with twice the tries found a path more than 0.1 eV lower, or one with no barrier, in 16, where barriers averaged 0.9 eV. Three slower ones hadn't ended, and neither search can find a mechanism that wasn't among its routes.", "On our structures, mostly of non-metals, VASP's single points repeated 133 of r²SCAN+rVV10's barriers to 0.008 eV on average (1% of their mean size), and 159 reaction energies to 0.012 eV (1%). A finer k-mesh moved such values by under 0.01 eV on average (under 1%), and by 0.17 eV at most.", "Energies are electronic ones, extrapolated to no smearing, with no zero-point, thermal or entropy terms and no spin–orbit coupling. They hold for this slab and coverage, and the slab's size wasn't varied for this case."], "reacting_bonds": {"site_and_mechanism": "at an OH bonded to one Ge, with that group's own hydrogen, from a start that also touches an OH bonded to one Ge", "bonds_to_form": ["H76–C90", "In85–O75"], "bonds_to_break": ["O75–H76", "In85–C90"], "pairs_that_the_search_drew_together": ["In85–O73"]}, "outcome": "One saddle was found on the path.", "values": [{"quantity": "barrier", "definition": "The energy of the saddle less that of the adsorbed complex. The path itself starts 0.27 eV above the latter, and no barrier between those two was calculated.", "eV": {"r²SCAN+rVV10": 0.79, "HSE06-D3(BJ)": 0.86, "rev-vdW-DF2": 0.74, "RPBE": 0.46, "ωB97M-V": 1.03}, "agreement": "The slab's 4 methods with dispersion span 0.29 eV, or 37% of r²SCAN+rVV10's value.", "zero_point_term_to_add_eV": {"r²SCAN+rVV10": -0.12}}, {"quantity": "saddle's energy from the gas", "definition": "The energy of the saddle less that of the reactants apart. It's negative where the saddle lies below the gas's level.", "eV": {"r²SCAN+rVV10": -0.29, "HSE06-D3(BJ)": -0.21, "rev-vdW-DF2": -0.15, "RPBE": 0.61, "ωB97M-V": -0.08}, "agreement": "The slab's 4 methods with dispersion agree on the sign, and span 0.21 eV, or 72% of r²SCAN+rVV10's value. RPBE, without dispersion, has the opposite sign to r²SCAN+rVV10.", "zero_point_term_to_add_eV": {"r²SCAN+rVV10": -0.05}}, {"quantity": "reverse barrier", "definition": "The energy of the saddle less that of the path's end.", "eV": {"r²SCAN+rVV10": 1.65, "HSE06-D3(BJ)": 1.67, "rev-vdW-DF2": 1.63, "RPBE": 1.61, "ωB97M-V": 1.74}, "agreement": "The slab's 4 methods with dispersion span 0.11 eV, or 7% of r²SCAN+rVV10's value.", "zero_point_term_to_add_eV": {"r²SCAN+rVV10": -0.13}}, {"quantity": "largest rise", "definition": "Each method's own largest rise from one state to a later one, between the reactants and the products, among the states that it calculated. In r²SCAN+rVV10 it's from the adsorbed complex to the saddle.", "eV": {"r²SCAN+rVV10": 0.79, "HSE06-D3(BJ)": 0.86, "rev-vdW-DF2": 0.74, "RPBE": 0.61, "ωB97M-V": 1.03}, "agreement": "The slab's 4 methods with dispersion span 0.29 eV, or 37% of r²SCAN+rVV10's value.", "zero_point_term_to_add_eV": {"r²SCAN+rVV10": -0.12}}, {"quantity": "adsorption energy", "definition": "The energy of the adsorbed complex less that of the reactants apart. It's negative where the gas binds, before it reacts. Only places near the reacting sites were searched.", "eV": {"r²SCAN+rVV10": -1.08, "HSE06-D3(BJ)": -1.07, "rev-vdW-DF2": -0.89, "RPBE": 0.15, "ωB97M-V": -1.11}, "agreement": "The slab's 4 methods with dispersion agree on the sign, and span 0.22 eV, or 20% of r²SCAN+rVV10's value. RPBE, without dispersion, has the opposite sign to r²SCAN+rVV10.", "zero_point_term_to_add_eV": {"r²SCAN+rVV10": 0.06}}, {"quantity": "reaction energy", "definition": "The energy of the products apart less that of the reactants apart. It's negative where the step releases energy. The surface after was relaxed from this path's end, and may not be in its lowest form.", "eV": {"r²SCAN+rVV10": -1.75, "HSE06-D3(BJ)": -1.67, "rev-vdW-DF2": -1.61, "RPBE": -1.08, "ωB97M-V": -1.63}, "agreement": "The slab's 4 methods with dispersion agree on the sign, and span 0.14 eV, or 8% of r²SCAN+rVV10's value. RPBE, without dispersion, has the same sign as r²SCAN+rVV10.", "zero_point_term_to_add_eV": {"r²SCAN+rVV10": 0.03}}, {"quantity": "reaction energy before anything leaves", "definition": "The energy of the path's end less that of the reactants apart.", "eV": {"r²SCAN+rVV10": -1.94, "HSE06-D3(BJ)": -1.88, "rev-vdW-DF2": -1.78, "RPBE": -1.0, "ωB97M-V": -1.82}, "agreement": "The slab's 4 methods with dispersion agree on the sign, and span 0.16 eV, or 8% of r²SCAN+rVV10's value. RPBE, without dispersion, has the same sign as r²SCAN+rVV10.", "zero_point_term_to_add_eV": {"r²SCAN+rVV10": 0.07}}, {"quantity": "desorption energy of what leaves", "definition": "The energy of the products apart less that of the path's end. It includes the surface's relaxation afterwards, and no barrier to it was searched for.", "eV": {"r²SCAN+rVV10": 0.19, "HSE06-D3(BJ)": 0.22, "rev-vdW-DF2": 0.17, "RPBE": -0.09, "ωB97M-V": 0.2}, "agreement": "The slab's 4 methods with dispersion agree on the sign, and span 0.05 eV, or 26% of r²SCAN+rVV10's value. RPBE, without dispersion, has the opposite sign to r²SCAN+rVV10.", "zero_point_term_to_add_eV": {"r²SCAN+rVV10": -0.04}}], "rate_constants": {"about": "log₁₀ of rates in s⁻¹ over one saddle at one site, by harmonic transition-state theory. Each takes its method's energies, and r²SCAN+rVV10's quantum vibrations of the atoms that the zero-point terms cover, with those under 50 cm⁻¹ raised to that. The spread is that of the methods with dispersion. It isn't the whole error, since tunnelling, other paths, anharmonic motion and the other atoms' entropy are left out. None is given where a barrier is too low for the theory, or from a molecule that the method binds by under 3kT. They haven't been checked against measurements, and aren't rates of growth or etching.", "tables": [{"of": "From the gas over the saddle. It's for a free site and an ideal gas at 1 Torr, and holds while adsorbed molecules mostly desorb again. None is given where they would mostly fill the site.", "rates": [{"celsius": 100, "log10_per_second": {"r²SCAN+rVV10": null, "HSE06-D3(BJ)": 2.9, "rev-vdW-DF2": 2.0, "RPBE": -8.3, "ωB97M-V": null}}, {"celsius": 200, "log10_per_second": {"r²SCAN+rVV10": 2.9, "HSE06-D3(BJ)": 2.2, "rev-vdW-DF2": 1.5, "RPBE": -6.7, "ωB97M-V": 0.7}, "spread_in_decades": 2.2}, {"celsius": 300, "log10_per_second": {"r²SCAN+rVV10": 2.4, "HSE06-D3(BJ)": 1.7, "rev-vdW-DF2": 1.2, "RPBE": -5.6, "ωB97M-V": 0.6}, "spread_in_decades": 1.8}, {"celsius": 400, "log10_per_second": {"r²SCAN+rVV10": 2.0, "HSE06-D3(BJ)": 1.4, "rev-vdW-DF2": 1.0, "RPBE": -4.8, "ωB97M-V": 0.5}, "spread_in_decades": 1.5}]}, {"of": "From the adsorbed complex over the saddle. The molecule can desorb instead, so this doesn't rank gases by how readily they react.", "rates": [{"celsius": 100, "log10_per_second": {"r²SCAN+rVV10": 3.8, "HSE06-D3(BJ)": 2.9, "rev-vdW-DF2": 4.5, "RPBE": null, "ωB97M-V": 0.6}, "spread_in_decades": 3.9}, {"celsius": 200, "log10_per_second": {"r²SCAN+rVV10": 5.8, "HSE06-D3(BJ)": 5.1, "rev-vdW-DF2": 6.4, "RPBE": null, "ωB97M-V": 3.3}, "spread_in_decades": 3.1}, {"celsius": 300, "log10_per_second": {"r²SCAN+rVV10": 7.0, "HSE06-D3(BJ)": 6.5, "rev-vdW-DF2": 7.5, "RPBE": null, "ωB97M-V": 5.0}, "spread_in_decades": 2.5}, {"celsius": 400, "log10_per_second": {"r²SCAN+rVV10": 7.9, "HSE06-D3(BJ)": 7.5, "rev-vdW-DF2": 8.4, "RPBE": null, "ωB97M-V": 6.2}, "spread_in_decades": 2.2}]}, {"of": "Backwards from the path's end over the saddle. The molecule can desorb instead, so this doesn't rank gases by how readily they react.", "rates": [{"celsius": 100, "log10_per_second": {"r²SCAN+rVV10": -8.8, "HSE06-D3(BJ)": -9.0, "rev-vdW-DF2": -8.5, "RPBE": null, "ωB97M-V": -10.0}, "spread_in_decades": 1.5}, {"celsius": 200, "log10_per_second": {"r²SCAN+rVV10": -4.5, "HSE06-D3(BJ)": -4.6, "rev-vdW-DF2": -4.2, "RPBE": null, "ωB97M-V": -5.4}, "spread_in_decades": 1.2}, {"celsius": 300, "log10_per_second": {"r²SCAN+rVV10": null, "HSE06-D3(BJ)": -1.8, "rev-vdW-DF2": null, "RPBE": null, "ωB97M-V": -2.4}}]}]}, "notes": ["A separate search over sites and conformers found no product of this equation alone that lies more than 0.05 eV below this path's."], "states": {"about": "All of these are r²SCAN+rVV10's, unless a key names another method. An atom's number is its place in the cell, and a bonded neighbour is any atom within about 1.3 times the sum of the covalent radii, which at a saddle can be a mere contact. Energies count from the surface before the step, with any arriving gas far away. An imaginary wavenumber is from DFT's curvature along a direction that the optimiser's model gave, so its size is a lower limit. Stiff vibrations are the harmonic ones above 1300 cm⁻¹, of the atoms around the reacting bonds alone. Bader's charges are left out where their basins were doubtful, and on a slab with covalent bonds between like atoms, where their signs can mislead. Löwdin's are on another scale, and are too positive by the electrons that their orbitals miss, as their mean shows. A slab's gap and edges are those of the whole thin slab at its k-points, surface states and underside included, so they aren't the material's own. Those points omit Γ, so they can overstate even the slab's gap, and serve only to compare states. Where a molecule has no bound empty level, its LUMO is a state of its box. The dipole is the whole cell's, and is positive where its positive end is on top.", "in_order": [{"state": "the surface before the step", "is": "a minimum", "lengths_Å": {"O75–H76": 0.96}, "stiff_vibrations_per_cm": [3791, 3794], "bonded_neighbours_Å": {"O73": "H74 0.96, Ge49 1.80", "O75": "H76 0.96, Ge50 1.80", "H76": "O75 0.96"}, "loewdin_charges_e": {"O73": -0.72, "O75": -0.73, "H76": 0.42, "mean of all atoms": 0.03}, "gap_eV": {"r²SCAN+rVV10": 1.4, "HSE06-D3(BJ)": 1.8}, "band_edges_from_the_vacuum_eV": {"r²SCAN+rVV10": {"highest_filled": -5.07, "lowest_empty": -3.67}, "HSE06-D3(BJ)": {"highest_filled": -5.31, "lowest_empty": -3.5}}, "dipole_e_Å": -0.13}, {"state": "the arriving gas", "is": "a molecule of InC₃H₉", "lengths_Å": {"In85–C90": 2.17}, "bonded_neighbours_Å": {"In85": "C86 2.17, C90 2.17, C94 2.17", "C90": "H91 1.09, H92 1.09, H93 1.09, In85 2.17"}, "loewdin_charges_e": {"In85": 1.01, "C90": -0.81, "mean of all atoms": 0.03}, "homo_lumo_gap_eV": {"r²SCAN+rVV10": 4.75, "HSE06-D3(BJ)": 5.39}}, {"state": "the adsorbed complex", "is": "a minimum off the path, the lowest that was found with the gas whole, which may lie at another site", "energy_eV": -1.08, "lengths_Å": {"In85–C90": 2.2, "In85–O83": 2.31, "In85–Ge56": 3.73}, "bonded_neighbours_Å": {"Ge56": "O83 1.83, Ge48 2.43, Ge41 2.46, Ge51 2.51", "O83": "H84 0.98, Ge56 1.83, In85 2.31", "In85": "C86 2.17, C94 2.19, C90 2.20, O83 2.31", "C90": "H91 1.09, H92 1.09, H93 1.10, In85 2.20"}, "loewdin_charges_e": {"Ge56": 0.47, "O83": -0.67, "In85": 0.92, "C90": -0.81, "mean of all atoms": 0.03}, "gap_eV": {"r²SCAN+rVV10": 1.4, "HSE06-D3(BJ)": 1.8}, "dipole_e_Å": -0.32, "other_bonds_since_the_reactants": "O83–In85 formed"}, {"state": "the path's start", "is": "a minimum", "energy_eV": -0.81, "lengths_Å": {"H76–C90": 2.92, "In85–O75": 2.35, "O75–H76": 0.98, "In85–C90": 2.19, "In85–O73": 4.36}}, {"state": "the saddle", "is": "a saddle", "energy_eV": -0.29, "lengths_Å": {"H76–C90": 1.54, "In85–O75": 2.29, "O75–H76": 1.12, "In85–C90": 2.47, "In85–O73": 2.76}, "angles_deg": {"O75–H76–C90": 165, "In85–C90–H76": 59, "H76–O75–In85": 68, "C90–In85–O75": 67}, "imaginary_wavenumber_per_cm": 674, "bonded_neighbours_Å": {"O73": "H74 0.96, Ge49 1.82", "O75": "H76 1.12, Ge50 1.78, In85 2.29", "H76": "O75 1.12, In85 2.14", "In85": "H76 2.14, C94 2.14, C86 2.15, C90 2.47, O75 2.29", "C90": "H93 1.10, H92 1.10, H91 1.10, In85 2.47"}, "loewdin_charges_e": {"O73": -0.69, "O75": -0.72, "H76": 0.33, "In85": 1.03, "C90": -0.84, "mean of all atoms": 0.03}, "gap_eV": {"r²SCAN+rVV10": 1.39, "HSE06-D3(BJ)": 1.79}, "dipole_e_Å": -0.13}, {"state": "the path's end", "is": "a minimum", "energy_eV": -1.94, "lengths_Å": {"H76–C90": 1.09, "In85–O75": 2.09, "O75–H76": 2.42, "In85–C90": 4.41, "In85–O73": 2.37}, "bonded_neighbours_Å": {"O73": "H74 0.97, Ge49 1.86, In85 2.37", "O75": "Ge50 1.73, In85 2.09", "H76": "C90 1.09", "In85": "O75 2.09, O73 2.37, C94 2.14, C86 2.15", "C90": "H91 1.09, H93 1.09, H92 1.09, H76 1.09"}, "loewdin_charges_e": {"O73": -0.69, "O75": -0.78, "H76": 0.2, "In85": 1.06, "C90": -0.66, "mean of all atoms": 0.03}, "gap_eV": {"r²SCAN+rVV10": 1.37, "HSE06-D3(BJ)": 1.78}, "dipole_e_Å": 0.06}, {"state": "the surface after the step", "is": "a minimum", "lengths_Å": {"In85–O75": 2.09, "In85–O73": 2.37}, "bonded_neighbours_Å": {"O73": "H74 0.96, Ge49 1.86, In85 2.37", "O75": "Ge50 1.73, In85 2.09", "In85": "O75 2.09, O73 2.37, C94 2.14, C86 2.15"}, "loewdin_charges_e": {"O73": -0.69, "O75": -0.78, "In85": 1.07, "mean of all atoms": 0.03}, "gap_eV": {"r²SCAN+rVV10": 1.38, "HSE06-D3(BJ)": 1.78}, "band_edges_from_the_vacuum_eV": {"r²SCAN+rVV10": {"highest_filled": -4.81, "lowest_empty": -3.43}, "HSE06-D3(BJ)": {"highest_filled": -5.04, "lowest_empty": -3.27}}, "dipole_e_Å": 0.04}, {"state": "the leaving gas", "is": "a molecule of CH₄", "lengths_Å": {"H76–C90": 1.09}, "bonded_neighbours_Å": {"H76": "C90 1.09", "C90": "H76 1.09, H93 1.09, H91 1.09, H92 1.09"}, "loewdin_charges_e": {"H76": 0.21, "C90": -0.65, "mean of all atoms": 0.04}, "homo_lumo_gap_eV": {"r²SCAN+rVV10": 9.74, "HSE06-D3(BJ)": 10.18}}]}, "structures": {"about": "Positions in Å of the reacting groups and the atoms that hold them, with the vacuum along +z. The slab is periodic in its plane, so two bonded atoms may be printed a cell apart. The minima and saddles are r²SCAN+rVV10's.", "the path's start": "Ge49 6.13 5.09 15.29; Ge50 9.08 8.01 15.19; O73 5.47 5.50 16.89; H74 4.77 4.87 17.12; O75 8.79 8.81 16.81; H76 9.46 9.53 16.92; In85 8.54 7.82 18.93; C86 8.58 5.74 18.23; H87 7.74 5.18 18.65; H88 9.51 5.23 18.46; H89 8.45 5.74 17.15; C90 10.43 8.74 19.55; H91 10.74 8.42 20.55; H92 10.34 9.82 19.56; H93 11.22 8.45 18.85; C94 6.62 8.70 19.41; H95 6.04 8.77 18.49; H96 6.06 8.07 20.11; H97 6.72 9.69 19.85", "the saddle": "Ge49 6.23 5.15 15.22; Ge50 8.98 7.93 15.23; O73 5.88 5.83 16.88; H74 5.27 5.27 17.37; O75 8.25 8.34 16.80; H76 8.80 8.62 17.73; In85 7.42 7.27 18.65; C86 8.45 5.40 18.91; H87 7.75 4.58 19.06; H88 9.13 5.46 19.75; H89 9.03 5.20 18.01; C90 9.25 8.84 19.19; H91 8.98 8.64 20.23; H92 9.22 9.93 19.09; H93 10.29 8.50 19.08; C94 5.60 8.33 19.01; H95 5.31 8.79 18.06; H96 4.80 7.68 19.35; H97 5.75 9.12 19.75", "the path's end": "Ge49 6.23 5.14 15.14; Ge50 8.96 7.94 15.34; O73 5.84 5.80 16.84; H74 5.22 5.23 17.31; O75 8.35 8.31 16.92; H76 10.35 8.76 18.21; In85 7.13 7.23 18.22; C86 8.37 5.66 19.02; H87 7.78 4.89 19.50; H88 9.08 6.07 19.73; H89 8.92 5.22 18.19; C90 11.22 8.75 18.87; H91 11.17 7.87 19.51; H92 11.22 9.64 19.50; H93 12.14 8.72 18.28; C94 5.53 8.59 18.63; H95 5.15 8.93 17.66; H96 4.71 8.13 19.19; H97 5.89 9.46 19.18"}, "run_times": ["search for the step's paths with the learned potential PET-MAD and D3(BJ) (97 atoms): 2,591 s on 16 vCPUs (Intel Xeon).", "first guesses at the step's saddles with the learned potential PET-MAD and D3(BJ) (97 atoms): 543 s on 16 vCPUs (Intel Xeon).", "searches for saddles and their ends with a learned potential, and not DFT, 3 runs (97 atoms): 28 to 64 s each on one shared H100.", "turning groups about their bonds, with no energies: 3 s on 4 vCPUs (Intel Xeon).", "relaxations with a learned potential, and not DFT, 2 runs (92 to 97 atoms): 33 to 34 s each on one shared H100.", "checks of the proposed structures with the learned potential PET-MAD and D3(BJ), 2 runs (97 atoms): 57 to 149 s each on 8 vCPUs (AMD EPYC, Intel Xeon).", "r²SCAN+rVV10 relaxation in our DFT code, with the learned potential PET-MAD choosing the steps, 12 runs (84 to 97 atoms): 64 to 374 s each on 16 vCPUs (AMD EPYC, Intel Xeon).", "r²SCAN+rVV10 single point in our DFT code, with a search for lower electronic states, 15 runs (84 to 97 atoms): 150 to 504 s each on 16 vCPUs (AMD EPYC, Intel Xeon).", "r²SCAN+rVV10 relaxation of a molecule in our DFT code, with the learned potential PET-MAD choosing the steps, 3 runs (5 to 13 atoms): 21 to 24 s each on 8 vCPUs (AMD EPYC, Intel Xeon).", "r²SCAN+rVV10 single point of a molecule in our DFT code, with a search for lower electronic states, 3 runs (5 to 13 atoms): 16 to 25 s each on 8 vCPUs (AMD EPYC).", "r²SCAN+rVV10 search for saddles and their ends in our DFT code, with the learned potential PET-MAD choosing the steps (97 atoms): 2,475 s on 16 vCPUs (AMD EPYC).", "search for the lowest product with the learned potential PET-MAD and D3(BJ) (97 atoms): 286 s on 16 vCPUs (AMD EPYC).", "rev-vdW-DF2 single point of a molecule in our DFT code, with a search for lower electronic states, 2 runs (5 to 13 atoms): 18 to 50 s each on 8 vCPUs (AMD EPYC, Intel Xeon).", "RPBE single point of a molecule in our DFT code, with a search for lower electronic states, 2 runs (5 to 13 atoms): 10 to 12 s each on 8 vCPUs (AMD EPYC).", "HSE06-D3(BJ) single point of a molecule in our DFT code, with a search for lower electronic states, 2 runs (5 to 13 atoms): 17 to 27 s each on 8 vCPUs (AMD EPYC).", "ωB97M-V single point of a molecule in our DFT code, with a search for lower electronic states, 2 runs (5 to 13 atoms): 52 to 71 s each on 8 vCPUs (AMD EPYC).", "rev-vdW-DF2 single point in our DFT code, with a search for lower electronic states (84 atoms): 155 s on 16 vCPUs (AMD EPYC).", "RPBE single point in our DFT code, with a search for lower electronic states (84 atoms): 106 s on 16 vCPUs (AMD EPYC).", "HSE06-D3(BJ) single point in our DFT code, with a search for lower electronic states (84 atoms): 28 s on one H200.", "ωB97M-V single point in our DFT code, with a search for lower electronic states (84 atoms): 53 s on one H200.", "rev-vdW-DF2 single points on 4 structures in our DFT code, with a search for lower electronic states (97 atoms): 483 s on 16 vCPUs (AMD EPYC).", "RPBE single points on 4 structures in our DFT code, with a search for lower electronic states (97 atoms): 353 s on 16 vCPUs (AMD EPYC).", "HSE06-D3(BJ) single points on 4 structures in our DFT code, with a search for lower electronic states (97 atoms): 105 s on one H100.", "ωB97M-V single points on 4 structures in our DFT code, with a search for lower electronic states (97 atoms): 237 s on one H100.", "r²SCAN+rVV10 force constants by finite differences in our DFT code, 5 runs (84 to 97 atoms): 985 to 6,237 s each on 16 vCPUs (AMD EPYC, Intel Xeon).", "r²SCAN+rVV10 force constants by finite differences in our DFT code, 2 runs (5 to 13 atoms): 98 to 747 s each on 8 vCPUs (AMD EPYC, Intel Xeon)."]}